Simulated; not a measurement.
{"series": "Sn through openings in monolayer 1T-PtSe₂", "what_changes": "the opening", "about": "These values are gathered from the members' own records, and the series may have further members that aren't given here. A pair of members is compared in the methods that have both. The methods disagree on it if two put it in opposite orders, each by more than any stated margin, and it's otherwise too close to tell if one is within that margin. Signs are counted likewise. A percentage is null where the mean size is within the margin. Agreement between methods doesn't show that they're right.", "quantities": [{"quantity": "the barrier for one neutral atom to pass through, from where it lands on the upper face (0 where it falls into the opening; a low one can hide a deep trap, as it leaves out the energy to get away), in eV"}, {"quantity": "the atom's binding energy in the deepest minimum that was found at the opening with the sheet's atoms in their places, from the free atom (positive where it binds), in eV", "methods_and_checks": ["Plane-wave PAW DFT in our DFT code, on a neutral, free-standing sheet. r²SCAN+rVV10 (in TaS₂ and NbS₂, rev-vdW-DF2) relaxed the minima and paths, which the learned potential PET-MAD-S 1.6 proposed, and the other functionals are single points at its structures. The barriers are unchecked, as we found no measured one for a metal's passage through a known opening. Against related measurements, mostly on supported sheets or bulk crystals, r²SCAN+rVV10 missed two of our marks. Taking a top under the free atom's energy plus 0.3 eV as passable, it gave 4 of 5 reported outcomes (3 of them inferred with DFT's help), but not the only one that was blocked, Au at bilayer silica. For K on graphene it gave a binding 46% (0.46 eV) stronger, and a height just over 7% lower, than those on graphite, against marks of 25% and 7%. It met our marks on 6 bond lengths in graphene's holes (1.2% off on average; 4 are EXAFS fits of N-doped carbon powders) and on adatoms' sites and magnetism (5 of 6 right, but not Co's site). The search can miss a lower path or minimum. A second one, with other random starts and twice the effort, moved 5 of 58 random cases' barriers by over 0.1 eV: one down by 0.4 eV (53%), and four up by 8 to 14%. Another learned potential led DFT to a barrier over 0.1 eV lower in 2 of 27 (by 4 to 5%), and to such a deeper minimum in 1 of 28 (by 7% of its binding). Cells about twice as large moved 10 barriers by 0.05 eV on average (1.5% of their mean, but 45% of the smallest), and their binding energies by up to 7%, though the cases that depend most on the k-mesh weren't among them. In 4 cases VASP, on the same structures, differed by up to 0.02 eV in the barrier (at most 8%) and up to 0.13 eV in the binding energy (29% of that one)."], "members": [{"member": "no defect", "note": "In its deepest minimum the guest has taken the site of one Pt, which it has pushed 1.6 Å away. That minimum still counts, as that atom keeps at least half of its bonds. The finer k-mesh moved r²SCAN+rVV10's binding energy from 2.69 to 2.32 eV, so it probably depends on the cell's size too.", "r²SCAN+rVV10": 2.32, "HSE06+rVV10": 2.4, "rev-vdW-DF2": 2.15, "RPBE": 1.47}, {"member": "one Pt vacancy", "note": "At the landing from above the guest has pulled one of the sheet's atoms from its place, so the opening has changed.", "r²SCAN+rVV10": 7.28, "HSE06+rVV10": 7.64, "rev-vdW-DF2": 6.4, "RPBE": 5.63}, {"member": "one Se vacancy in the upper face", "note": "The finer k-mesh moved r²SCAN+rVV10's binding energy from 3.79 to 4.07 eV, so it probably depends on the cell's size too.", "r²SCAN+rVV10": 4.07, "HSE06+rVV10": 4.21, "rev-vdW-DF2": 3.83, "RPBE": 2.94}, {"member": "two Se vacancies, one in each face and as close as they can be", "note": "The finer k-mesh moved r²SCAN+rVV10's binding energy from 4.07 to 4.47 eV, so it probably depends on the cell's size too.", "r²SCAN+rVV10": 4.47, "HSE06+rVV10": 4.71, "rev-vdW-DF2": 4.0, "RPBE": 3.04}], "agreement": {"margin": 0.1, "all methods": {"on_each_member's_sign": {"agree": 4, "disagree": 0}, "on_each_pair's_order": {"agree": 5, "disagree": 0, "too_close_to_tell": 1}}, "HSE06+rVV10 against r²SCAN+rVV10": {"on_each_member's_sign": {"agree": 4, "disagree": 0}, "on_each_pair's_order": {"agree": 6, "disagree": 0}, "mean_difference": 0.205, "mean_absolute_difference_as_percent_of_the_mean_size": 4.5, "mean_absolute_difference_in_changes_between_members_as_percent_of_their_mean_size": 6.2}, "rev-vdW-DF2 against r²SCAN+rVV10": {"on_each_member's_sign": {"agree": 4, "disagree": 0}, "on_each_pair's_order": {"agree": 6, "disagree": 0}, "mean_difference": -0.44, "mean_absolute_difference_as_percent_of_the_mean_size": 9.7, "mean_absolute_difference_in_changes_between_members_as_percent_of_their_mean_size": 15.4}, "RPBE against r²SCAN+rVV10": {"on_each_member's_sign": {"agree": 4, "disagree": 0}, "on_each_pair's_order": {"agree": 5, "disagree": 0, "too_close_to_tell": 1}, "mean_difference": -1.27, "mean_absolute_difference_as_percent_of_the_mean_size": 27.9, "mean_absolute_difference_in_changes_between_members_as_percent_of_their_mean_size": 17.7}}}]}